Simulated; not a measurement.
{"formula": "Sr2CeCrO6", "space_group": "P2_1/c", "property": "relaxed structure and formation energy", "method": {"name": "r²SCAN+U (U = 1 eV on Ce and 1 eV on Cr)", "program": "dft", "known_error": "On oxides and halides of Ce and uranium in our tests, it missed measured formation enthalpies by 0.04 eV per atom on average."}, "notes": ["A learned potential took the relaxation's first steps, and DFT finished it. No distortion of lower symmetry was looked for, except any that an order of spins or orbitals brings, so the crystal may be unstable against one.", "The hull is built from a list of measured and predicted phases of these elements, in the same method. Most of those were relaxed by a learned potential and then loosely by DFT, which in a few left the potential's cell as it was.", "The energies of the metals with a U, and of O₂, F₂ and Cl₂, each have a shift that is fitted to measured formation enthalpies.", "A label such as O1 counts that element's sites, in the structure's order.", "Through its 9 O, Sr shares faces with 1 Ce and 1 Cr, edges with 6 Sr, 3 Ce and 3 Cr, and corners with 6 Sr. Through its 6 O, Ce shares faces with 2 Sr, edges with 6 Sr, and corners with 6 Cr. Through its 6 O, Cr shares faces with 2 Sr, edges with 6 Sr, and corners with 6 Ce.", "The formation energy is relative to fcc Sr (ferromagnetic in r²SCAN, unlike the real metal; the moments lower that metal by about 8 meV per Sr atom), Ce's fitted energy, Cr's fitted energy and O₂'s fitted energy.", "r²SCAN+U can choose the wrong magnetic order, or give one to a crystal that really has none."], "caution": "Some of these results are doubtful; see the notes after them.", "values": {"formation_energy_eV_per_atom": -3.02, "energy_above_hull_meV_per_atom": 71, "band_gap_eV": 0.85, "gap_is_direct": false, "least_direct_gap_eV": 0.86, "density_g_per_cm3": 5.68, "volume_Å3_per_atom": 13.55, "magnetic_order": "ferromagnetic", "kind_of_order_is_decided_in_this_method": true, "net_moment_μB_per_formula_unit": 2.0, "dimensions_of_bonding": 3, "is_polar": false, "nearest_neighbours_Å": {"Cr–O": 1.9, "Ce–O": 2.18, "Sr–O": 2.55}, "neighbours": {"Sr": "9 O at 2.55 to 3.16 Å [2 more O at 3.27 to 3.35 Å]", "Ce": "6 O (2 at 2.18, 2 at 2.24 and 2 at 2.25 Å) [CeO₆ octahedron]", "Cr": "6 O (2 at 1.90, 2 at 1.91 and 2 at 1.98 Å) [CrO₆ octahedron]", "O1": "1 Cr at 1.90 Å, 1 Ce at 2.24 Å and 3 Sr (1 at 2.55, 1 at 2.70 and 1 at 3.16 Å)", "O2": "1 Cr at 1.98 Å, 1 Ce at 2.18 Å and 3 Sr (1 at 2.56, 1 at 2.73 and 1 at 2.94 Å)", "O3": "1 Cr at 1.91 Å, 1 Ce at 2.25 Å and 3 Sr (1 at 2.56, 1 at 2.77 and 1 at 2.88 Å)"}, "shortest_distances_of_other_pairs_Å": {"Sr–Cr": 3.39, "Sr–Ce": 3.41}, "lowest_mixture_of_other_formulas": [{"formula": "Sr2CrO4", "space_group": "Pna2_1", "share_of_atoms": 0.7, "formation_energy_eV_per_atom": -2.801, "structure_is_from": "the Materials Project"}, {"formula": "CeO2", "space_group": "Fm-3m", "share_of_atoms": 0.3, "formation_energy_eV_per_atom": -3.768, "structure_is_from": "the Materials Project"}], "energy_above_that_mixture_meV_per_atom": 71}, "structure": {"cell": {"a": 5.79, "b": 5.774, "c": 9.939, "beta": 125.34}, "sites": [["Sr", "4e", 0.2595, 0.0269, 0.7515], ["Ce", "2a", 0, 0, 0], ["Cr", "2d", 0.5, 0, 0.5], ["O", "4e", 0.2012, 0.0138, 0.2713], ["O", "4e", 0.2732, 0.7104, 0.0383], ["O", "4e", 0.3389, 0.2408, 0.0379]], "relaxed_in": "r²SCAN+U (U = 1 eV on Ce and 1 eV on Cr)", "before_relaxation": {"source": "a calculated one from the Alexandria database", "space_group": "P2_1/c", "cell": {"a": 5.836, "b": 5.834, "c": 10.035, "beta": 125.28}, "sites": [["Sr", "4e", 0.2596, 0.0284, 0.7513], ["Ce", "2a", 0, 0, 0], ["Cr", "2d", 0.5, 0, 0.5], ["O", "4e", 0.1978, 0.0157, 0.2695], ["O", "4e", 0.2716, 0.7104, 0.039], ["O", "4e", 0.34, 0.2388, 0.0388]]}}, "notes_on_the_results": {"notes": ["Learned potentials relaxed some other structures of this formula and put them higher, and DFT didn't calculate them, so one may still be lower. The nearest is in space group Fm-3m, and is estimated to lie about 30 meV per atom higher.", "The relaxed crystal is itself among the listed phases, one from Alexandria.", "Occupations of the f and d shells' natural orbitals, out of 1 for each spin, with U = 1 eV on Ce and 1 eV on Cr: Ce, majority 0.13, 0.11, 0.10, 0.06, 0.05, 0.04, 0.00 and minority 0.12, 0.10 × 2, 0.05, 0.04 × 2, 0.00; Cr, majority 0.97 × 2, 0.44, 0.37, 0.33 and minority 0.34, 0.32, 0.19, 0.14 × 2.", "The electrons with a U may settle in several states, and this is the lowest that a search found in this cell.", "The band gap is indirect, from the zone-boundary point k = (0.5, 0.5, −0.5) to a point near k = (0.5, 0.44, 0). Both edges of the gap belong to the majority spin. The least direct gap within one spin lies at a point near k = (0.5, 0.45, 0). Here k is in the reciprocal axes of the conventional cell.", "In our tests on oxides of tetravalent or pentavalent Cr, so narrow a gap in r²SCAN with a U was typically a quarter of HSE06's. So it may be several times too narrow, though the only one that we could set against measurement was too wide."]}, "run_times": {"relaxation_and_ground_state": ["The learned potential PET-OMat, first guess at the structure, which DFT may not use (20 atoms): 9 s on 4 vCPUs (Intel Xeon).", "r²SCAN+U single point, 5 runs (20 atoms): from 43 s (24 k-points, spin-polarised, light settings) to 91 s (36 k-points, spin-polarised) on 4 vCPUs (Intel Xeon), summing to 5.6 min.", "r²SCAN+U single point, 15 runs (spin-polarised): from 27 s (20 atoms, 64 k-points, light settings) to 7.0 min (40 atoms, 96 k-points) on 16 vCPUs (Intel Xeon), summing to 30 min.", "r²SCAN+U single point (80 atoms, 48 k-points, spin-polarised): 13 min on 32 vCPUs (Intel Xeon).", "r²SCAN+U search for the lowest filling of the orbitals, 2 runs (20 atoms, 8 k-points, spin-polarised, light settings): 28 s to 3.0 min each on 4 vCPUs (Intel Xeon).", "r²SCAN+U relaxation (20 atoms, 72 k-points, spin-polarised, 8 steps): 2.8 min on 16 vCPUs (Intel Xeon).", "r²SCAN+U single point with band energies, 3 runs (20 atoms, 192 k-points, spin-polarised): from 1.7 min (bands at 51 k-points) to 2.4 min (bands at 39 k-points) on 16 vCPUs (Intel Xeon), summing to 6.2 min.", "Together these used 18 vCPU-hours."]}}